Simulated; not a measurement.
{"formula": "LaSiTe3", "space_group": "P2_1/c", "property": "infrared spectrum", "method": {"name": "r²SCAN+rVV10, from the harmonic vibrations at Γ and the Born charges, with the response to a field in r²SCAN", "program": "dft", "known_error": "In our tests of r²SCAN on 200 measured infrared and Raman lines of 41 crystals, half of the frequencies were within 1.6% and nine in ten within 7%, soft ones worst, but no intensity was compared with a measurement."}, "notes": ["By symmetry, the optical modes are 15Ag + 15Bg, seen in Raman spectra alone; and 14Au + 13Bu, seen in infrared spectra alone.", "Only a few kinds of bond are examined in naming a mode's motion, so it may also stretch others.", "The lines are at their harmonic, transverse frequencies. Stability away from Γ wasn't calculated. Intensities are areas, averaged over directions and for a mole of the formula as it's written. A relative one has the largest as 100, and is null where symmetry forbids the line. Brackets give the direction of the field that is absorbed. Only the main shares of the kinetic energy are given.", "The values leave out spin–orbit coupling.", "The remaining notes are on the crystal's structure and ground state.", "The gap in r²SCAN+rVV10 is typically 20 to 30% too narrow, by our tests.", "With spin–orbit coupling a gap in r²SCAN+rVV10 is usually too narrow, so it needn't be nearer the real one than the gap without."], "caution": "Some of these results are doubtful; see the notes after them.", "structure": {"cell": {"a": 7.375, "b": 8.463, "c": 12.472, "beta": 124.43}, "sites": [["La", "4e", 0.2092, 0.1228, 0.2505], ["Si", "4e", 0.1337, 0.5936, 0.0623], ["Te", "4e", 0.09, 0.1828, 0.9389], ["Te", "4e", 0.2887, 0.6892, 0.9397], ["Te", "4e", 0.4122, 0.0266, 0.777]], "relaxed_in": "r²SCAN+rVV10", "starting_structure": "a calculated one from the Alexandria database"}, "values": {"infrared_active_lines": 27, "strongest_line_cm-1": 134, "its_intensity_km_per_mol": 156, "total_intensity_km_per_mol": 995, "highest_polar_longitudinal_frequency_cm-1": 386, "lines": [{"frequency_cm-1": 46, "symmetry": "Bg", "relative_intensity": null, "raman_active": true, "kinetic_energy": "Te 64%, La 34%", "motion": "turns Si₂Te₆ groups"}, {"frequency_cm-1": 47, "symmetry": "Bu (⊥ b)", "relative_intensity": 6, "raman_active": false, "kinetic_energy": "Te 73%, La 24%"}, {"frequency_cm-1": 49, "symmetry": "Au (∥ b)", "relative_intensity": 0, "raman_active": false, "kinetic_energy": "Te 76%, La 22%"}, {"frequency_cm-1": 52, "symmetry": "Ag", "relative_intensity": null, "raman_active": true, "kinetic_energy": "Te 65%, La 34%"}, {"frequency_cm-1": 52, "symmetry": "Au (∥ b)", "relative_intensity": 0, "raman_active": false, "kinetic_energy": "Te 83%", "motion": "shifts Si₂Te₆ groups"}, {"frequency_cm-1": 53, "symmetry": "Bg", "relative_intensity": null, "raman_active": true, "kinetic_energy": "Te 69%, La 29%"}, {"frequency_cm-1": 55, "symmetry": "Ag", "relative_intensity": null, "raman_active": true, "kinetic_energy": "Te 69%, La 31%"}, {"frequency_cm-1": 60, "symmetry": "Ag", "relative_intensity": null, "raman_active": true, "kinetic_energy": "La 49%, Te 49%"}, {"frequency_cm-1": 61, "symmetry": "Bu (⊥ b)", "relative_intensity": 3, "raman_active": false, "kinetic_energy": "Te 82%"}, {"frequency_cm-1": 64, "symmetry": "Au (∥ b)", "relative_intensity": 0, "raman_active": false, "kinetic_energy": "Te 74%, La 22%", "motion": "bends Si₂Te₆ groups"}, {"frequency_cm-1": 71, "symmetry": "Bg", "relative_intensity": null, "raman_active": true, "kinetic_energy": "Te 72%, La 26%", "motion": "bends Si₂Te₆ groups"}, {"frequency_cm-1": 75, "symmetry": "Au (∥ b)", "relative_intensity": 0, "raman_active": false, "kinetic_energy": "Te 72%, La 18%"}, {"frequency_cm-1": 75, "symmetry": "Ag", "relative_intensity": null, "raman_active": true, "kinetic_energy": "Te 80%, La 18%"}, {"frequency_cm-1": 76, "symmetry": "Bu (⊥ b)", "relative_intensity": 2, "raman_active": false, "kinetic_energy": "Te 78%", "motion": "bends Si₂Te₆ groups"}, {"frequency_cm-1": 78, "symmetry": "Bg", "relative_intensity": null, "raman_active": true, "kinetic_energy": "Te 92%", "motion": "turns Si₂Te₆ groups"}, {"frequency_cm-1": 79, "symmetry": "Bu (⊥ b)", "relative_intensity": 14, "raman_active": false, "kinetic_energy": "Te 85%", "motion": "bends Si₂Te₆ groups"}, {"frequency_cm-1": 79, "symmetry": "Ag", "relative_intensity": null, "raman_active": true, "kinetic_energy": "Te 70%, La 30%", "motion": "turns Si₂Te₆ groups"}, {"frequency_cm-1": 81, "symmetry": "Bg", "relative_intensity": null, "raman_active": true, "kinetic_energy": "Te 81%, La 19%", "motion": "turns Si₂Te₆ groups"}, {"frequency_cm-1": 82, "symmetry": "Au (∥ b)", "relative_intensity": 3, "raman_active": false, "kinetic_energy": "Te 95%", "motion": "bends Si₂Te₆ groups"}, {"frequency_cm-1": 84, "symmetry": "Bu (⊥ b)", "relative_intensity": 6, "raman_active": false, "kinetic_energy": "Te 67%, La 29%", "motion": "bends Si₂Te₆ groups"}, {"frequency_cm-1": 87, "symmetry": "Ag", "relative_intensity": null, "raman_active": true, "kinetic_energy": "Te 87%", "motion": "bends Si₂Te₆ groups"}, {"frequency_cm-1": 88, "symmetry": "Ag", "relative_intensity": null, "raman_active": true, "kinetic_energy": "Te 72%, La 20%", "motion": "bends Si₂Te₆ groups"}, {"frequency_cm-1": 89, "symmetry": "Au (∥ b)", "relative_intensity": 0, "raman_active": false, "kinetic_energy": "Te 64%, La 35%", "motion": "stretches La–Te"}, {"frequency_cm-1": 92, "symmetry": "Bu (⊥ b)", "relative_intensity": 34, "raman_active": false, "kinetic_energy": "Te 80%, La 16%", "motion": "bends Si₂Te₆ groups"}, {"frequency_cm-1": 94, "symmetry": "Bg", "relative_intensity": null, "raman_active": true, "kinetic_energy": "Te 82%", "motion": "bends Si₂Te₆ groups"}, {"frequency_cm-1": 97, "symmetry": "Au (∥ b)", "relative_intensity": 5, "raman_active": false, "kinetic_energy": "Te 68%, La 27%", "motion": "bends Si₂Te₆ groups"}, {"frequency_cm-1": 98, "symmetry": "Bu (⊥ b)", "relative_intensity": 46, "raman_active": false, "kinetic_energy": "Te 58%, La 34%", "motion": "bends Si₂Te₆ groups"}, {"frequency_cm-1": 98, "symmetry": "Au (∥ b)", "relative_intensity": 18, "raman_active": false, "kinetic_energy": "Te 45%, La 45%", "motion": "stretches La–Te"}, {"frequency_cm-1": 99, "symmetry": "Ag", "relative_intensity": null, "raman_active": true, "kinetic_energy": "Te 82%, La 17%", "motion": "stretches La–Te"}, {"frequency_cm-1": 101, "symmetry": "Bg", "relative_intensity": null, "raman_active": true, "kinetic_energy": "Te 80%", "motion": "bends Si₂Te₆ groups"}, {"frequency_cm-1": 105, "symmetry": "Au (∥ b)", "relative_intensity": 0, "raman_active": false, "kinetic_energy": "Te 85%", "motion": "bends Si₂Te₆ groups"}, {"frequency_cm-1": 108, "symmetry": "Au (∥ b)", "relative_intensity": 0, "raman_active": false, "kinetic_energy": "Te 53%, La 45%", "motion": "stretches La–Te"}, {"frequency_cm-1": 109, "symmetry": "Bg", "relative_intensity": null, "raman_active": true, "kinetic_energy": "La 57%, Te 43%", "motion": "stretches La–Te"}, {"frequency_cm-1": 111, "symmetry": "Ag", "relative_intensity": null, "raman_active": true, "kinetic_energy": "Te 79%, La 20%", "motion": "bends Si₂Te₆ groups"}, {"frequency_cm-1": 111, "symmetry": "Bu (⊥ b)", "relative_intensity": 68, "raman_active": false, "kinetic_energy": "Te 63%, La 30%", "motion": "bends Si₂Te₆ groups"}, {"frequency_cm-1": 114, "symmetry": "Bg", "relative_intensity": null, "raman_active": true, "kinetic_energy": "Te 76%, La 22%", "motion": "bends Si₂Te₆ groups"}, {"frequency_cm-1": 119, "symmetry": "Ag", "relative_intensity": null, "raman_active": true, "kinetic_energy": "Te 70%, La 29%", "motion": "bends Si₂Te₆ groups"}, {"frequency_cm-1": 121, "symmetry": "Bg", "relative_intensity": null, "raman_active": true, "kinetic_energy": "Te 53%, La 46%", "motion": "stretches La–Te"}, {"frequency_cm-1": 130, "symmetry": "Bu (⊥ b)", "relative_intensity": 14, "raman_active": false, "kinetic_energy": "Te 52%, La 44%", "motion": "stretches La–Te"}, {"frequency_cm-1": 130, "symmetry": "Bg", "relative_intensity": null, "raman_active": true, "kinetic_energy": "Te 70%, La 30%", "motion": "bends Si₂Te₆ groups"}, {"frequency_cm-1": 130, "symmetry": "Ag", "relative_intensity": null, "raman_active": true, "kinetic_energy": "Te 58%, La 41%", "motion": "stretches La–Te"}, {"frequency_cm-1": 130, "symmetry": "Bu (⊥ b)", "relative_intensity": 49, "raman_active": false, "kinetic_energy": "Te 65%, La 34%", "motion": "stretches La–Te"}, {"frequency_cm-1": 134, "symmetry": "Au (∥ b)", "relative_intensity": 100, "raman_active": false, "kinetic_energy": "Te 62%, La 37%", "motion": "stretches La–Te"}, {"frequency_cm-1": 148, "symmetry": "Bg", "relative_intensity": null, "raman_active": true, "kinetic_energy": "Te 98%", "motion": "stretches Si–Te symmetrically"}, {"frequency_cm-1": 149, "symmetry": "Ag", "relative_intensity": null, "raman_active": true, "kinetic_energy": "Te 99%", "motion": "stretches Si–Te symmetrically"}, {"frequency_cm-1": 225, "symmetry": "Bu (⊥ b)", "relative_intensity": 16, "raman_active": false, "kinetic_energy": "Si 68%, Te 32%", "motion": "stretches Si–Te symmetrically"}, {"frequency_cm-1": 229, "symmetry": "Au (∥ b)", "relative_intensity": 24, "raman_active": false, "kinetic_energy": "Si 71%, Te 28%", "motion": "stretches Si–Te symmetrically"}, {"frequency_cm-1": 354, "symmetry": "Ag", "relative_intensity": null, "raman_active": true, "kinetic_energy": "Si 90%", "motion": "stretches Si–Te antisymmetrically"}, {"frequency_cm-1": 354, "symmetry": "Bu (⊥ b)", "relative_intensity": 98, "raman_active": false, "kinetic_energy": "Si 87%", "motion": "stretches Si–Te antisymmetrically"}, {"frequency_cm-1": 357, "symmetry": "Bg", "relative_intensity": null, "raman_active": true, "kinetic_energy": "Si 90%", "motion": "stretches Si–Te antisymmetrically"}, {"frequency_cm-1": 359, "symmetry": "Au (∥ b)", "relative_intensity": 21, "raman_active": false, "kinetic_energy": "Si 87%", "motion": "stretches Si–Te antisymmetrically"}, {"frequency_cm-1": 378, "symmetry": "Au (∥ b)", "relative_intensity": 58, "raman_active": false, "kinetic_energy": "Si 88%", "motion": "stretches Si–Te antisymmetrically"}, {"frequency_cm-1": 379, "symmetry": "Ag", "relative_intensity": null, "raman_active": true, "kinetic_energy": "Si 90%", "motion": "stretches Si–Te antisymmetrically"}, {"frequency_cm-1": 382, "symmetry": "Bu (⊥ b)", "relative_intensity": 48, "raman_active": false, "kinetic_energy": "Si 88%", "motion": "stretches Si–Te antisymmetrically"}, {"frequency_cm-1": 384, "symmetry": "Bg", "relative_intensity": null, "raman_active": true, "kinetic_energy": "Si 91%", "motion": "stretches Si–Te antisymmetrically"}, {"frequency_cm-1": 492, "symmetry": "Ag", "relative_intensity": null, "raman_active": true, "kinetic_energy": "Si 99%", "motion": "stretches Si–Si"}, {"frequency_cm-1": 493, "symmetry": "Bg", "relative_intensity": null, "raman_active": true, "kinetic_energy": "Si 99%", "motion": "stretches Si–Si"}]}, "ground_state": {"method": "r²SCAN+rVV10", "program": "dft", "energy_above_hull_meV_per_atom": 1, "magnetic_order": "none"}, "notes_on_the_results": {"notes": ["The second strongest line, at 354 cm⁻¹, is 98% as strong as the strongest, so a small error could make them change places.", "The Born charges, as means over directions and each element's atoms, are 4.18 for La, 1.68 for Si and −1.95 for Te. A line's dipole needn't follow from the mean Born charges, since their principal values run from 0.94 to 2.31 for Si and from −2.94 to −1.12 for Te."]}, "run_times": {"this_property": ["r²SCAN+rVV10 finite-difference Γ-point phonons with their ground state (20 atoms, 24 k-points): 13 s on one H100 GPU.", "r²SCAN DFPT permittivity and Born charges with their ground state (20 atoms, 24 k-points, further k-points of its own for the field's response): 6 s on one H100 GPU.", "Together these used 19 s of an H100."]}}